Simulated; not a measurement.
{"formula": "NaInBr4", "space_group": "P2_12_12_1", "property": "Pockels effect", "method": {"name": "r²SCAN perturbation theory for χ⁽²⁾, the Raman tensors and the Born charges, and r²SCAN+rVV10 finite displacements for the vibrations at Γ, in a clamped cell at 0 K and at low optical frequency", "program": "The DFT code, with our own scripts for combining those by Veithen, Gonze and Ghosez's formula", "known_error": "In our tests on ten bulk crystals with gaps over 1.5 eV in r²SCAN, a main entry was typically 16% from the measured one and 0.6 to 1.3 times it, but three or four times off against films of AlN and GaN, and other entries were rougher."}, "notes": ["r is in Voigt's notation, with x, y and z along a, b and c. Symmetry gives the entries that aren't listed, and all change sign in the inverted crystal.", "Each largest value is over all polarisations of the light and directions of the field. The field's sense, which isn't given, is the one that makes r positive, and its parts' signs follow that.", "A field E changes the refractive index n by −n³rE/2.", "The remaining notes are on the crystal's structure and ground state.", "The gap of a halide in r²SCAN+rVV10 is typically 25 to 35% too narrow, by our tests."], "structure": {"cell": {"a": 6.72, "b": 10.336, "c": 10.827}, "sites": [["Na", "4a", 0.0565, 0.0328, 0.145], ["In", "4a", 0.0289, 0.7431, 0.7867], ["Br", "4a", 0.1478, 0.5491, 0.9069], ["Br", "4a", 0.1527, 0.7529, 0.2086], ["Br", "4a", 0.1772, 0.9458, 0.8835], ["Br", "4a", 0.1876, 0.7427, 0.576]], "relaxed_in": "r²SCAN+rVV10", "starting_structure": "a measured one from the Crystallography Open Database"}, "values": {"largest_r_pm_per_V": 0.89, "largest_n3r_pm_per_V": 5.25, "largest_n3r_over_the_permittivity_along_the_field_pm_per_V": 0.76, "of_the_largest_r": {"light_polarised": "at θ = 78° from z and φ = 45° from x", "field": "at θ = 17° from z and φ = 143° from x", "electrons_part_pm_per_V": -0.22, "ions_part_pm_per_V": 1.11, "clamped_permittivity_along_the_field": 6.91, "vibrations_that_give_most": [{"frequency_cm-1": 51, "part_pm_per_V": 0.54, "kinetic_energy": "68% on Br, 18% on Na and 14% on In"}, {"frequency_cm-1": 107, "part_pm_per_V": -0.5, "kinetic_energy": "51% on Br and 45% on Na"}]}, "of_the_largest_n3r": {"light_polarised": "at θ = 85° from z and φ = 45° from x", "field": "at θ = 7° from z and φ = 142° from x", "refractive_index": 1.808, "r_pm_per_V": 0.89, "electrons_part_pm_per_V": -0.24, "ions_part_pm_per_V": 1.13, "vibrations_that_give_most": [{"frequency_cm-1": 51, "part_pm_per_V": 0.58, "kinetic_energy": "68% on Br, 18% on Na and 14% on In"}, {"frequency_cm-1": 107, "part_pm_per_V": -0.54, "kinetic_energy": "51% on Br and 45% on Na"}]}, "r_pm_per_V": {"r63": -0.89, "r41": 0.72, "r52": -0.55}, "electrons_parts_pm_per_V": {"r63": 0.25, "r41": 0.25, "r52": 0.25}, "ions_parts_pm_per_V": {"r63": -1.14, "r41": 0.47, "r52": -0.8}, "refractive_indices_for_light_polarised": {"along a": 1.812, "along b": 1.805, "along c": 1.787}}, "ground_state": {"method": "r²SCAN+rVV10", "program": "dft", "energy_above_hull_meV_per_atom": 35, "magnetic_order": "none"}, "notes_on_the_results": {"notes": ["The electrons' response keeps r²SCAN's own gap, which is about 3.3 eV on its k-mesh, though a mesh can miss the band edges. The cell is clamped, as above its acoustic resonances, so the part that a piezoelectric strain adds is left out.", "An assumed error of 0.06 eV/Å² in the force constants could change the largest r by about 0.21 pm/V.", "An assumed error of 0.06 eV/Å² in the force constants could change the r in the largest n³r by about 0.20 pm/V.", "The ratio of n³r to the clamped permittivity along the field is largest for about the same light and field as r."]}, "run_times": {"this_property": ["r²SCAN DFPT Raman tensors and χ⁽²⁾ with their ground state (24 atoms, 12 k-points, further k-points of its own for the field's response): 15 min on 16 vCPUs (Intel Xeon).", "r²SCAN+rVV10 finite-difference Γ-point phonons with their ground state (24 atoms, 16 k-points): 3.4 min on 16 vCPUs (Intel Xeon).", "r²SCAN DFPT permittivity and Born charges with their ground state (24 atoms, 16 k-points, further k-points of its own for the field's response): 29 s on 16 vCPUs (AMD EPYC).", "Together these used 5.1 vCPU-hours."]}}